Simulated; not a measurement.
{"material": "amorphous SiO₂/largely crystalline HfO₂ with an oxide layer of 50% Mo and 50% Pr", "family": "dipole layers between amorphous silica and largely crystalline hafnia", "design": {"dopant": "Pr", "codopant": "Mo", "share": 50}, "added_cations_1e14_per_cm2": {"Mo": 3.63, "Pr": 3.63}, "method": "Learned potentials made this structure. NEP89 quenched the two films, and PET-MAD relaxed them, and then, with every mass set to 25 u, melted the middle of the stack at 5000 K, held it at 3200 K for 4.5 ps, cooled it to 1400 K in 9 ps and then to 100 K, and relaxed it. r²SCAN in our DFT code at 500 eV (PAW, Γ point, dipole correction) then relaxed it for up to 12 steps, towards 0.12 eV/Å. Atoms tagged 0 stayed where the potentials put them, and those tagged 2 moved as one body. The undoped stacks' and crystalline oxides' values were calculated beforehand in our DFT code, with the same PAW files. A threshold shift is the vacuum step of a blank, which is the same stack with a layer of HfO₂, less this stack's. The learned potential is poor for open 4f shells, so it melted La in place of Pr, and only the DFT relaxation tells the two apart. There Pr is trivalent, with its 4f electrons held in the core, so their levels are left out of the gap.", "check_against_measurements": "This method missed its check: for six elements, differences between mean shifts were 0.32 V off, where 0.25 was allowed and predicting no change gives 0.44. That supports a large change's direction, and not its size. The other quantities are unchecked. No measured shift was compared for Mo. No measured shift was compared for Pr.", "limits": "There is no silicon channel, gate metal or fixed charge, and the layer was put at the interface by hand. The potentials have no explicit long-range electrostatics. PET-MAD's energies favour large dipoles more than r²SCAN's do, so it probably exaggerates differences between layers. The slab's free faces can set its gap. The melt's height is fixed by an assumed volume for each oxide, which the added thickness mostly repeats.", "note": "This is one small glass. Its step scatters from glass to glass by 0.6 to 1.2 V, depending on the layer, so only the mean of many is a prediction. A state's shares are as our DFT code divides it among the atoms, and another division would give other shares.", "caution": "Some of these results are doubtful; see the notes after them.", "zero_of_the_shifts": "The blank only adds HfO₂ to HfO₂, which should shift nothing, yet its vacuum step lies 0.26 ± 0.05 V from that of the stack with no layer, for an unknown cause. So the zero of these shifts is unsure by about that much, and those from the blank were mostly more negative than the measured ones.", "threshold_shift_of_all_cells_V": {"mean": -0.447, "standard_error": 0.077, "cells": 127, "mean_from_the_stack_with_no_layer": -0.185}, "r2SCAN": {"vacuum_step_hafnia_less_silica_eV": -2.394, "slab_gap_eV": 1.973, "highest_filled_state_shares": {"Si": 0.03, "O": 0.94, "Hf": 0.0, "Mo": 0.0, "Pr": 0.02}, "lowest_empty_state_shares": {"Si": 0.0, "O": 0.4, "Hf": 0.03, "Mo": 0.57, "Pr": 0.0}, "threshold_shift_V": 0.886, "largest_force_left_eV_per_angstrom": 0.086, "dopants": {"Mo": {"effective_coordination_number": 4.04, "oxygen_bond_angstrom": 1.797, "share_of_its_oxygens_on_Si": 0.21, "share_of_its_oxygens_on_Hf": 0.37}, "Pr": {"effective_coordination_number": 5.12, "oxygen_bond_angstrom": 2.398, "share_of_its_oxygens_on_Si": 0.43, "share_of_its_oxygens_on_Hf": 0.3}}, "Si_O_Si_bridges": 42, "oxygens_on_one_Si": 12, "O_O_bonds": 0}, "structure_from_the_learned_potentials": {"cell_angstrom": [10.5, 10.5, 30.0], "elements": "Si O O O O O O Si O Si O O Si O Si Si O O O O O O O Si O Si Si Si O Si O O Si O Si O O O Si Si O O O O O O Si Si O O O O O O Si Si O O O O O Si Si O O O O Si O Si O Si O Hf Hf O Hf Hf Hf O O Hf Hf O O Hf Hf O Hf O O O O O O O Hf O Hf Hf O O O Hf O O O O O O Hf O O Hf O O O Hf O O O Hf O O O Hf O Hf O O O O O O O Hf Hf O Hf Hf O O O O Mo Pr Pr O O O O O O Pr O O Mo Mo O O O O O Mo O O Pr O O O", "tags": "00010101010100010110011010101001110000010110100111100011001011001011111012222121222122121121212221111221221122111111122222211221112121211221211111111111111111111111111111", "positions_angstrom": [[4.192, 7.309, 6.265], [10.113, 2.678, 6.941], [5.676, 0.878, 5.143], [6.429, 4.933, 12.613], [7.445, 2.252, 6.649], [2.302, 7.421, 10.671], [2.158, 2.069, 6.42], [5.863, 8.519, 11.603], [2.629, 6.923, 6.038], [3.664, 3.914, 15.374], [1.363, 6.406, 8.366], [4.496, 4.94, 16.368], [7.486, 5.762, 8.6], [6.693, 7.176, 8.487], [5.198, 10.013, 5.962], [7.858, 0.434, 9.699], [8.448, 8.192, 6.399], [7.52, 5.25, 10.131], [6.95, 7.32, 11.688], [10.499, 6.681, 5.998], [5.989, 3.708, 5.275], [3.991, 2.608, 10.309], [10.473, 8.043, 9.869], [3.377, 1.341, 7.215], [2.427, 7.329, 14.757], [1.363, 6.176, 6.738], [7.221, 2.509, 16.051], [5.959, 2.256, 6.026], [8.265, 9.207, 14.627], [1.162, 3.162, 7.101], [6.44, 9.789, 6.984], [8.888, 5.761, 12.329], [0.956, 6.802, 9.886], [6.571, 9.738, 12.4], [8.837, 1.728, 7.246], [5.156, 6.067, 5.906], [8.263, 9.516, 8.802], [6.666, 4.734, 7.646], [5.213, 7.354, 9.103], [10.399, 5.195, 12.272], [4.788, 8.552, 5.359], [5.997, 2.456, 12.185], [4.586, 6.291, 10.188], [4.737, 2.256, 7.126], [6.305, 0.981, 10.031], [1.644, 3.34, 8.657], [6.424, 5.077, 6.052], [5.163, 1.678, 11.022], [0.291, 10.257, 16.001], [4.622, 3.602, 14.107], [10.487, 3.75, 12.935], [8.926, 6.031, 7.916], [8.643, 1.626, 8.854], [3.774, 10.405, 6.632], [6.072, 3.554, 13.387], [7.433, 5.787, 11.678], [4.245, 7.67, 7.863], [7.83, 5.786, 5.551], [5.461, 8.714, 10.027], [1.404, 4.589, 6.415], [0.712, 6.209, 13.307], [2.253, 6.029, 13.873], [8.938, 6.659, 6.406], [8.978, 0.225, 6.634], [8.688, 0.167, 11.035], [2.813, 1.052, 8.713], [0.494, 5.489, 10.769], [2.429, 2.273, 9.729], [1.476, 1.637, 10.823], [3.62, 6.855, 11.421], [0.495, 2.044, 17.483], [8.029, 9.513, 7.191], [10.072, 5.072, 16.324], [9.503, 1.578, 24.43], [4.255, 9.411, 23.329], [0.756, 7.972, 24.854], [6.004, 1.576, 24.43], [0.851, 2.913, 19.157], [9.503, 6.827, 24.429], [2.713, 2.029, 19.436], [2.505, 8.294, 23.036], [7.753, 9.414, 23.332], [2.504, 6.824, 24.426], [6.854, 6.451, 16.612], [0.75, 5.531, 24.796], [0.754, 4.16, 23.327], [9.45, 0.38, 17.292], [7.749, 5.534, 24.802], [9.359, 0.576, 20.71], [7.769, 6.968, 21.006], [7.755, 2.726, 24.856], [0.892, 9.605, 21.196], [6.004, 3.046, 23.041], [0.911, 4.356, 21.144], [7.755, 7.975, 24.857], [4.253, 7.972, 24.855], [7.752, 4.164, 23.33], [3.204, 5.783, 12.556], [9.304, 5.746, 20.744], [7.434, 3.089, 19.314], [9.835, 9.655, 19.195], [2.504, 3.044, 23.035], [4.252, 2.723, 24.855], [2.375, 0.52, 20.722], [7.749, 0.285, 24.805], [9.492, 0.325, 22.845], [3.821, 10.486, 14.847], [2.619, 7.152, 19.434], [0.756, 2.722, 24.854], [2.499, 0.32, 22.844], [2.483, 5.632, 20.786], [1.464, 4.869, 18.517], [8.907, 1.638, 18.966], [5.982, 5.869, 20.771], [2.592, 9.71, 19.125], [9.056, 6.758, 18.813], [6.121, 7.237, 19.15], [0.754, 9.41, 23.328], [9.502, 8.299, 23.041], [5.999, 0.324, 22.845], [0.75, 0.282, 24.798], [4.254, 4.162, 23.328], [2.5, 5.57, 22.843], [9.829, 9.019, 12.649], [5.764, 1.956, 19.375], [6.004, 6.824, 24.43], [5.998, 5.573, 22.843], [4.305, 8.365, 19.528], [7.391, 3.482, 17.336], [9.574, 4.355, 19.137], [4.254, 0.281, 24.8], [8.045, 9.447, 17.483], [6.005, 8.297, 23.041], [4.175, 4.579, 21.165], [9.491, 5.574, 22.844], [6.115, 0.501, 20.711], [7.756, 8.504, 19.148], [9.503, 3.048, 23.041], [2.504, 1.575, 24.428], [0.97, 8.391, 19.479], [4.253, 5.53, 24.799], [8.635, 1.683, 15.998], [7.626, 4.382, 21.035], [0.506, 6.891, 20.715], [3.09, 0.396, 13.345], [0.418, 8.408, 14.772], [0.19, 2.609, 14.855], [7.765, 9.653, 20.974], [2.33, 4.652, 14.766], [4.259, 0.57, 11.884], [1.848, 9.682, 12.973], [0.572, 1.629, 20.738], [3.13, 2.696, 16.238], [4.171, 1.131, 17.436], [4.391, 7.477, 17.519], [4.225, 10.033, 21.131], [8.369, 10.001, 13.097], [5.478, 6.048, 17.482], [8.992, 1.066, 13.506], [7.152, 3.263, 14.572], [5.885, 9.715, 19.16], [4.438, 8.023, 12.231], [0.632, 7.36, 17.567], [10.433, 5.711, 17.865], [7.716, 1.725, 21.085], [4.44, 7.176, 21.108], [0.482, 10.014, 10.793], [5.942, 1.574, 16.272], [5.855, 4.843, 18.944], [2.164, 1.819, 13.702]]}, "structure_after_r2SCAN": {"cell_angstrom": [10.5, 10.5, 30.0], "elements": "Si O O O O O O Si O Si O O Si O Si Si O O O O O O O Si O Si Si Si O Si O O Si O Si O O O Si Si O O O O O O Si Si O O O O O O Si Si O O O O O Si Si O O O O Si O Si O Si O Hf Hf O Hf Hf Hf O O Hf Hf O O Hf Hf O Hf O O O O O O O Hf O Hf Hf O O O Hf O O O O O O Hf O O Hf O O O Hf O O O Hf O O O Hf O Hf O O O O O O O Hf Hf O Hf Hf O O O O Mo Pr Pr O O O O O O Pr O O Mo Mo O O O O O Mo O O Pr O O O", "tags": "00010101010100010110011010101001110000010110100111100011001011001011111012222121222122121121212221111221221122111111122222211221112121211221211111111111111111111111111111", "positions_angstrom": [[4.192, 7.309, 6.265], [10.113, 2.678, 6.941], [5.676, 0.878, 5.143], [6.231, 5.065, 12.454], [7.445, 2.252, 6.649], [2.334, 7.444, 10.651], [2.158, 2.069, 6.42], [5.866, 8.539, 11.588], [2.629, 6.923, 6.038], [3.621, 3.859, 15.113], [1.363, 6.406, 8.366], [4.54, 4.933, 15.972], [7.486, 5.762, 8.6], [6.693, 7.176, 8.487], [5.198, 10.013, 5.962], [7.796, 0.434, 9.631], [8.448, 8.192, 6.399], [7.547, 5.249, 10.12], [7.01, 7.392, 11.602], [10.499, 6.681, 5.998], [5.989, 3.708, 5.275], [4.014, 2.687, 10.194], [10.647, 8.298, 9.657], [3.377, 1.341, 7.215], [2.466, 7.32, 14.612], [1.363, 6.176, 6.738], [7.192, 2.574, 15.666], [5.959, 2.256, 6.026], [8.383, 9.167, 14.54], [1.162, 3.162, 7.101], [6.44, 9.789, 6.984], [8.785, 5.723, 12.396], [0.974, 6.965, 9.825], [6.566, 9.742, 12.422], [8.837, 1.728, 7.246], [5.156, 6.067, 5.906], [8.263, 9.516, 8.802], [6.666, 4.734, 7.646], [5.213, 7.354, 9.103], [10.325, 5.281, 12.176], [4.788, 8.552, 5.359], [6.065, 2.532, 11.923], [4.609, 6.273, 10.167], [4.737, 2.256, 7.126], [6.239, 0.958, 9.853], [1.644, 3.34, 8.657], [6.424, 5.077, 6.052], [5.169, 1.721, 10.85], [0.339, 10.292, 15.846], [4.529, 3.485, 13.823], [10.518, 3.791, 12.675], [8.926, 6.031, 7.916], [8.643, 1.626, 8.854], [3.774, 10.405, 6.632], [5.984, 3.618, 13.12], [7.39, 5.835, 11.635], [4.245, 7.67, 7.863], [7.83, 5.786, 5.551], [5.433, 8.727, 10.019], [1.404, 4.589, 6.415], [0.668, 6.24, 13.241], [2.22, 6.02, 13.752], [8.938, 6.659, 6.406], [8.978, 0.225, 6.634], [8.557, 0.223, 11.01], [2.813, 1.052, 8.713], [0.317, 5.737, 10.693], [2.457, 2.304, 9.7], [1.573, 1.683, 10.854], [3.637, 6.846, 11.381], [0.329, 2.19, 17.148], [8.029, 9.513, 7.191], [10.024, 5.025, 15.882], [9.373, 1.662, 23.954], [4.125, 9.495, 22.852], [0.626, 8.056, 24.377], [5.874, 1.66, 23.954], [0.946, 3.01, 18.739], [9.373, 6.911, 23.952], [2.688, 2.019, 19.003], [2.375, 8.379, 22.56], [7.623, 9.498, 22.856], [2.374, 6.908, 23.95], [6.858, 6.533, 16.194], [0.62, 5.616, 24.319], [0.624, 4.245, 22.851], [9.338, 0.433, 16.896], [7.619, 5.618, 24.326], [9.21, 0.687, 20.241], [7.655, 7.044, 20.578], [7.625, 2.81, 24.38], [0.751, 9.651, 20.724], [5.874, 3.131, 22.564], [0.827, 4.414, 20.66], [7.625, 8.06, 24.38], [4.123, 8.056, 24.378], [7.622, 4.248, 22.854], [3.177, 5.739, 12.459], [9.208, 5.86, 20.277], [7.279, 3.155, 18.89], [9.693, 9.744, 18.76], [2.374, 3.128, 22.559], [4.122, 2.807, 24.378], [2.242, 0.52, 20.245], [7.619, 0.369, 24.328], [9.362, 0.409, 22.369], [3.763, 10.457, 14.65], [2.466, 7.22, 18.917], [0.626, 2.807, 24.378], [2.369, 0.404, 22.368], [2.387, 5.746, 20.308], [1.45, 4.967, 18.053], [8.652, 1.651, 18.514], [5.883, 5.958, 20.312], [2.443, 9.734, 18.649], [9.096, 6.971, 18.436], [6.033, 7.32, 18.705], [0.624, 9.495, 22.852], [9.372, 8.383, 22.564], [5.869, 0.408, 22.368], [0.62, 0.366, 24.321], [4.124, 4.246, 22.851], [2.37, 5.654, 22.367], [9.743, 8.818, 12.406], [5.618, 2.028, 18.927], [5.874, 6.908, 23.953], [5.868, 5.657, 22.366], [4.158, 8.4, 19.002], [7.324, 3.561, 16.94], [9.49, 4.521, 18.655], [4.124, 0.365, 24.324], [7.864, 9.558, 17.068], [5.875, 8.381, 22.565], [4.055, 4.641, 20.703], [9.361, 5.658, 22.367], [5.966, 0.562, 20.236], [7.673, 8.581, 18.685], [9.373, 3.132, 22.564], [2.374, 1.659, 23.951], [0.785, 8.411, 18.986], [4.123, 5.614, 24.323], [8.604, 1.758, 15.58], [7.539, 4.474, 20.584], [0.45, 6.964, 20.336], [3.063, 0.437, 13.143], [0.499, 8.464, 14.527], [0.193, 2.633, 14.588], [7.61, 9.742, 20.489], [2.262, 4.622, 14.614], [4.297, 0.621, 11.756], [1.771, 9.76, 12.767], [0.453, 1.692, 20.22], [3.109, 2.695, 16.055], [4.208, 1.01, 17.026], [4.331, 7.501, 17.053], [4.094, 10.07, 20.686], [8.438, 9.91, 12.98], [5.467, 6.109, 17.033], [9.397, 0.853, 13.306], [7.119, 3.382, 14.245], [5.662, 9.822, 18.654], [4.468, 7.984, 12.227], [0.531, 7.395, 17.022], [10.394, 5.725, 17.388], [7.557, 1.809, 20.675], [4.276, 7.213, 20.592], [0.344, 10.217, 10.738], [5.953, 1.594, 15.853], [5.804, 4.921, 18.517], [2.219, 1.877, 13.563]]}, "notes_on_the_results": {"known_limit": "Where our DFT code holds a lanthanide's 4f shell in the core, it uses pslibrary's PAW files with an added f projector. That projector was set by agreement with VASP, so a repeat in VASP isn't wholly independent. "}, "run_times": ["melt and quench of 2 cells with the learned potential PET-MAD, 64 runs (170 atoms): 4,188 to 8,327 s each on 4 vCPUs (AMD EPYC).", "r²SCAN relaxation in our DFT code, 128 runs (170 atoms): 178 to 1,289 s each on 16 vCPUs (AMD EPYC, Intel Xeon).", "HSE06 single point in our DFT code, 4 runs (170 atoms): 519 to 1,327 s each on 16 vCPUs (AMD EPYC, Intel Xeon)."]}